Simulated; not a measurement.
{"material": "amorphous Hf₅₆Lu₄₄ oxide", "family": "amorphous high-κ oxides", "design": {"base": "Hf", "second": "Lu", "second_percent": 44, "third": null, "third_percent": 0, "fourth": null, "fourth_percent": 0, "nitrogen": 0}, "nominal_atomic_percent": {"Hf": 20.14, "Lu": 15.83, "O": 64.03}, "method": "One cell of this glass, which learned potentials quenched from the melt and DFT then relaxed. One cell's values scatter about the glass's. Springs kept the hot anions from pairing. So fast a quench leaves more disorder than a real glass has, and the composition may really crystallise or unmix. VASP then calculated the cells in r²SCAN+rVV10 at one k-point, without spin. A cell counts as relaxed if no force is over 0.15 eV/Å. A learned potential proposes how the ions follow a strain or a field, and directions in which it slides are pinned. That can leave one cell's modulus a fifth too high. The moduli are Voigt's averages, an upper bound. Neighbours are counted within 1.32 times the cation's usual distance to its three nearest anions, and their means are over the cations. The mean bond length averages each kind of bond's median. The formation energy is from the elements' crystals and molecules, whose runs had their own cutoff and k-meshes, with no correction. The electrons' responses are plain r²SCAN's. The spectrum is of independent electrons on a finer mesh, with the empty bands raised by HSE06's shift. Tauc's line is fitted where α is 30,000 to 200,000 per cm, and no gap is given where it ends well below the cells' lowest transitions. The index is at 633 nm, from ε∞ in a finite field, with that spectrum's dispersion.", "check_against_measurements": {"summary": "Against measurements on dense films and bulk glasses of oxides and oxynitrides, this method's mean error, and its root-mean-square error in a change, were: density 1% low and 5% (45 cases); Young's modulus 18% low and 21% (29 cases); index 1% high and 3% (34 cases); dielectric constant κ 3% low and 37% (76 cases); Tauc gap 13% low and 23% (31 cases, and 1 with no value). Over amorphous materials of all sorts, they were 1% high and 2% for 50 bond lengths, and 1% high and 13% for 53 coordination numbers. No formation energy or thermal conductivity was compared.", "properties": {"density": {"bar": "met", "least_change_taken_as_resolved": "12%"}, "Young's modulus": {"bar": "missed, with an error in a change of 21% (23% among films), against a bar of 11% and 64% for predicting no change", "least_change_taken_as_resolved": "26%"}, "refractive index": {"bar": "missed, with an error in a change of 4.1% among films, against a bar of 3.5% and 19% for predicting no change", "least_change_taken_as_resolved": "7%"}, "dielectric constant κ": {"bar": "missed, with an error in a change of 37% (45% among films), against a bar of 15% and 90% for predicting no change", "least_change_taken_as_resolved": "57%"}, "Tauc gap": {"bar": "missed, with an error in a change of 23%, against a bar of 9% and 39% for predicting no change", "least_change_taken_as_resolved": "26%"}, "mean bond length": {"bar": "missed, with an error in a change of 2.7% among films, against a bar of 2% and 22% for predicting no change", "least_change_taken_as_resolved": "4%"}, "mean coordination number": {"bar": "missed, with an error in a change of 13% (15% among films), against a bar of 10% and 69% for predicting no change", "least_change_taken_as_resolved": "17%"}}}, "atoms_in_the_cell": {"Hf": 21, "Lu": 16, "O": 66}, "density_g_per_cm3": 9.532, "youngs_modulus_gpa": 140.272, "mean_coordination": 6.216, "mean_bond_length_angstrom": 2.163, "formation_energy_ev_per_atom": -3.76, "bulk_modulus_gpa": 126.054, "shear_modulus_gpa": 53.354, "failures": [], "structure_from_the_learned_potential": {"cubic_cell_side_angstrom": 11.03, "positions_angstrom": {"Hf": [[4.942, 0.007, 9.488], [8.014, 0.049, 8.735], [2.428, 10.337, 0.48], [10.91, 4.359, 2.918], [4.723, 2.811, 7.885], [5.159, 7.081, 5.543], [0.768, 7.32, 6.233], [2.637, 6.229, 3.764], [8.186, 8.682, 5.652], [6.589, 5.327, 8.049], [2.46, 0.828, 6.106], [4.969, 8.472, 2.468], [2.698, 9.271, 7.832], [1.216, 6.405, 0.373], [2.488, 2.993, 2.096], [0.007, 1.147, 8.292], [10.304, 9.547, 10.437], [5.16, 3.542, 4.827], [9.711, 6.295, 8.466], [7.26, 5.834, 2.698], [3.382, 6.167, 8.129]], "Lu": [[1.986, 9.533, 3.92], [10.319, 1.773, 0.505], [9.11, 5.093, 0.314], [9.885, 8.175, 2.639], [7.367, 7.855, 10.578], [7.816, 1.992, 6.353], [1.262, 4.145, 6.173], [4.544, 5.721, 0.279], [7.477, 10.97, 1.019], [4.607, 0.696, 2.576], [6.458, 2.933, 0.06], [5.606, 10.838, 5.828], [2.274, 3.464, 9.996], [7.859, 2.487, 3.148], [8.706, 5.409, 5.482], [10.353, 0.431, 3.718]], "O": [[6.669, 0.995, 10.184], [1.22, 0.42, 4.674], [8.277, 6.792, 1.293], [6.293, 1.658, 4.698], [3.764, 2.499, 6.057], [5.129, 6.4, 9.26], [4.058, 10.733, 7.284], [1.732, 7.512, 8.155], [0.208, 5.544, 7.343], [4.386, 5.34, 4.342], [0.943, 8.404, 0.115], [7.048, 4.367, 4.241], [3.793, 1.757, 9.286], [1.617, 0.004, 7.811], [5.766, 3.858, 9.252], [0.313, 9.802, 2.604], [8.603, 3.072, 0.103], [6.629, 9.632, 9.465], [3.74, 3.583, 0.599], [2.663, 5.714, 10.098], [9.071, 0.256, 10.531], [10.056, 10.353, 8.521], [6.376, 1.708, 1.806], [2.941, 4.101, 8.054], [8.99, 0.944, 2.112], [0.666, 0.034, 10.802], [7.058, 6.759, 6.453], [2.352, 6.038, 5.931], [0.415, 2.446, 9.716], [6.195, 8.893, 5.292], [9.316, 8.049, 9.442], [3.8, 10.977, 4.594], [8.869, 9.172, 0.859], [6.357, 3.549, 6.687], [3.27, 9.68, 9.738], [7.831, 10.449, 6.685], [5.518, 7.622, 0.781], [9.066, 1.683, 8.007], [9.196, 9.599, 4.258], [8.572, 4.856, 7.529], [6.117, 1.104, 7.729], [7.883, 5.922, 9.662], [8.933, 4.355, 2.476], [0.939, 7.405, 4.152], [10.587, 4.642, 4.866], [6.326, 4.808, 1.221], [3.205, 9.451, 2.105], [4.121, 2.734, 3.288], [8.593, 6.979, 4.055], [1.86, 4.312, 3.677], [3.71, 7.943, 4.172], [2.535, 1.07, 1.65], [5.987, 7.075, 3.504], [2.909, 6.423, 1.735], [10.886, 6.195, 1.902], [0.921, 2.156, 6.75], [10.742, 5.735, 10.119], [6.09, 10.056, 2.523], [1.639, 9.125, 6.064], [9.126, 1.949, 4.749], [0.223, 2.408, 2.504], [4.115, 7.93, 7.103], [1.146, 4.171, 0.92], [4.471, 0.007, 0.392], [9.717, 7.473, 6.585], [4.854, 5.435, 6.863]]}}, "structure_relaxed_by_dft": {"cubic_cell_side_angstrom": 10.982, "positions_angstrom": {"Hf": [[4.91, 10.921, 9.448], [7.965, 0.08, 8.677], [2.339, 10.283, 0.474], [10.887, 4.36, 2.91], [4.728, 2.757, 7.85], [5.124, 7.055, 5.476], [0.747, 7.296, 6.211], [2.564, 6.236, 3.703], [8.186, 8.636, 5.628], [6.549, 5.3, 7.951], [2.448, 0.806, 6.146], [4.876, 8.379, 2.393], [2.7, 9.201, 7.817], [1.205, 6.355, 0.365], [2.515, 2.994, 2.1], [0.044, 1.098, 8.398], [10.247, 9.476, 10.356], [5.113, 3.58, 4.827], [9.707, 6.18, 8.441], [7.249, 5.879, 2.667], [3.337, 6.115, 8.036]], "Lu": [[1.967, 9.527, 3.931], [10.218, 1.722, 0.534], [8.845, 4.932, 0.259], [9.922, 8.157, 2.62], [7.396, 7.822, 10.512], [7.871, 2.052, 6.341], [1.32, 4.085, 6.147], [4.567, 5.722, 0.186], [7.393, 10.894, 1.024], [4.502, 0.61, 2.581], [6.122, 2.836, 0.108], [5.632, 10.816, 5.8], [2.291, 3.427, 9.954], [7.786, 2.515, 3.08], [8.68, 5.365, 5.418], [10.309, 0.493, 3.728]], "O": [[6.599, 0.962, 10.152], [1.214, 0.482, 4.685], [8.365, 6.762, 1.283], [6.303, 1.696, 4.705], [3.725, 2.489, 6.041], [5.087, 6.39, 9.122], [4.078, 10.669, 7.305], [1.696, 7.471, 8.136], [0.276, 5.479, 7.373], [4.322, 5.344, 4.246], [0.927, 8.373, 0.124], [6.969, 4.409, 4.195], [3.798, 1.738, 9.285], [1.637, 10.959, 7.849], [5.683, 3.875, 9.215], [0.362, 9.887, 2.474], [8.397, 2.902, 0.265], [6.61, 9.567, 9.386], [3.842, 3.552, 0.599], [2.647, 5.683, 10.026], [9.016, 0.23, 10.471], [9.979, 10.269, 8.45], [6.261, 1.637, 1.855], [2.925, 4.056, 7.992], [8.902, 0.889, 2.154], [0.655, 0.059, 10.549], [7.021, 6.698, 6.408], [2.334, 6.041, 5.878], [0.373, 2.519, 9.766], [6.203, 8.845, 5.29], [9.334, 7.953, 9.382], [3.765, 10.912, 4.622], [8.826, 9.129, 0.836], [6.333, 3.537, 6.671], [3.237, 9.574, 9.733], [7.838, 10.46, 6.609], [5.575, 7.565, 0.739], [9.078, 1.691, 8.024], [9.28, 9.559, 4.286], [8.554, 4.759, 7.464], [6.124, 1.106, 7.709], [7.808, 5.884, 9.56], [8.911, 4.41, 2.509], [0.911, 7.491, 4.15], [10.629, 4.766, 4.852], [6.423, 4.809, 1.122], [3.185, 9.487, 2.118], [4.108, 2.7, 3.302], [8.537, 7.008, 4.038], [1.878, 4.27, 3.691], [3.666, 7.922, 4.142], [2.48, 1.099, 1.562], [5.941, 7.071, 3.472], [2.995, 6.493, 1.694], [0.062, 6.227, 2.052], [0.933, 2.128, 6.842], [10.625, 5.641, 10.186], [6.016, 9.946, 2.517], [1.618, 9.115, 6.078], [9.146, 2.129, 4.698], [0.216, 2.404, 2.464], [4.081, 7.872, 7.04], [1.255, 4.224, 0.97], [4.421, 10.963, 0.388], [9.662, 7.384, 6.577], [4.804, 5.359, 6.734]]}}, "run_times": ["melt and quench on the learned potential PET-MAD-S 1.6 (with VASP's single points, to correct its pressure), 6 runs (100 to 103 atoms): 9,512 to 12,890 s each on 4 vCPUs (AMD EPYC).", "r²SCAN+rVV10 relaxation in VASP, 6 runs (100 to 103 atoms): 1,650 to 9,046 s each on 16 vCPUs (AMD EPYC, Intel Xeon).", "r²SCAN response to a field in VASP, 4 runs (100 to 103 atoms): 1,679 to 4,085 s each on 16 vCPUs (AMD EPYC, Intel Xeon).", "r²SCAN+rVV10 force constants in VASP, 4 runs (100 to 103 atoms): 1,022 to 2,123 s each on 16 vCPUs (AMD EPYC).", "r²SCAN+rVV10 elastic constants in VASP, 6 runs (100 to 103 atoms): 1,650 to 4,106 s each on 16 vCPUs (AMD EPYC, Intel Xeon).", "HSE06 levels in VASP, 4 runs (100 to 103 atoms): 619 to 1,090 s each on 16 vCPUs (AMD EPYC, Intel Xeon).", "r²SCAN optical spectrum in VASP, 4 runs (100 to 103 atoms): 948 to 1,807 s each on 16 vCPUs (AMD EPYC, Intel Xeon)."]}